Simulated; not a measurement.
{"formula": "Li4(BH4)(NH2)3", "space_group": "I2_13", "property": "phonon spectrum", "method": {"name": "harmonic phonons by finite displacements in r²SCAN", "program": "The DFT code for the forces and phonopy 4.13 for the interpolation, with our own scripts for the force constants and sums", "known_error": "In our tests of r²SCAN on insulators without moments, the highest optical frequency at Γ, without any longitudinal shift, was typically 1.3% from the measured one (91 crystals) and the entropy at 298 K 1.2% (62), with nine in ten within about 6 and 4%, but one soft polar mode was 30% too low."}, "notes": ["The force constants are from frozen waves at 3 distinct wavevectors, on a superlattice that is at least 18 Å across.", "The LO–TO splitting is from Born charges and ε∞ found by perturbation theory with r²SCAN.", "The sums over the modes are given whether or not the crystal survives to each temperature, and leave out anharmonicity and thermal expansion.", "An instability between the calculated wavevectors could be missed, as could a weak one to a uniform strain.", "The Debye temperature is that of a Debye spectrum with the same mean frequency, and can lie far from the usual one, which rests on the sound waves.", "The dispersion's lines are in the reciprocal axes of the conventional cell, and run from Γ up to the wave that doubles the primitive cell. A point with * is interpolated, which is least sure for the lowest branches, and can make a real mode imaginary. At ζ = 0 the longitudinal modes have their shift for that direction. Only the lowest and the highest modes are listed, and … stands for the rest.", "The remaining notes are on the crystal's structure and ground state.", "The gap in r²SCAN is typically 20 to 30% too narrow, by our tests."], "caution": "The crystal's structure or ground state is in some doubt; see the notes after the results.", "structure": {"cell": {"a": 10.472}, "sites": [["Li", "8a", 0.267, 0.267, 0.267], ["Li", "12b", 0.7304, 0, 0.25], ["Li", "12b", 0.9676, 0, 0.25], ["B", "8a", 0.1385, 0.1385, 0.1385], ["N", "24c", 0.1104, 0.3675, 0.8475], ["H", "8a", 0.0713, 0.0713, 0.0713], ["H", "24c", 0.0547, 0.4468, 0.8568], ["H", "24c", 0.0721, 0.3346, 0.3689], ["H", "24c", 0.1056, 0.1324, 0.2501]], "relaxed_in": "r²SCAN", "starting_structure": "a measured one from the Crystallography Open Database"}, "values": {"has_imaginary_modes": false, "highest_frequency_cm-1": 3498, "optical_frequencies_at_gamma_cm-1": [100, 100, 100, 132, 132, 132, 133, 133, 133, 144, 144, 144, 155, 155, 159, 159, 159, 180, 180, 180, 180, 180, 184, 200, 200, 200, 205, 207, 207, 207, 225, 225, 225, 240, 240, 242, 242, 242, 252, 252, 252, 277, 295, 295, 295, 303, 303, 306, 306, 306, 311, 311, 311, 312, 312, 312, 326, 326, 326, 329, 329, 329, 330, 334, 354, 354, 355, 355, 355, 361, 361, 361, 362, 363, 363, 365, 365, 365, 378, 384, 384, 384, 387, 387, 387, 395, 395, 395, 409, 409, 419, 419, 419, 427, 427, 427, 439, 439, 439, 443, 449, 449, 479, 479, 479, 483, 502, 502, 502, 507, 507, 522, 522, 522, 528, 528, 528, 581, 581, 581, 595, 595, 595, 609, 609, 660, 660, 660, 662, 679, 679, 680, 680, 680, 694, 694, 694, 733, 750, 750, 750, 1087, 1087, 1087, 1090, 1090, 1090, 1091, 1091, 1246, 1250, 1250, 1250, 1293, 1293, 1293, 1296, 1296, 1297, 1297, 1297, 1530, 1530, 1530, 1538, 1538, 1538, 1545, 1548, 1548, 1548, 1555, 1555, 2374, 2375, 2375, 2375, 2410, 2410, 2410, 2419, 2419, 2419, 2423, 2423, 2435, 2444, 2444, 2444, 3416, 3416, 3416, 3416, 3417, 3417, 3417, 3418, 3418, 3418, 3420, 3420, 3494, 3494, 3494, 3495, 3495, 3495, 3495, 3496, 3496, 3496, 3498, 3498], "frequencies_at_zone_boundary_cm-1": {"N": [57, 74, 81, 85, 90, 99, 113, 114, 118, 119, 130, 132, 137, 138, 145, 148, 159, 166, 169, 173, 177, 179, 184, 186, 188, 190, 198, 198, 204, 205, 207, 209, 217, 218, 228, 232, 232, 234, 238, 243, 243, 249, 251, 258, 279, 286, 288, 295, 297, 298, 300, 305, 308, 310, 312, 316, 316, 319, 320, 322, 323, 326, 328, 330, 334, 335, 338, 346, 348, 351, 353, 353, 357, 358, 361, 362, 364, 365, 368, 372, 374, 375, 376, 378, 391, 393, 396, 397, 400, 403, 406, 409, 412, 413, 419, 420, 424, 425, 431, 436, 441, 446, 448, 448, 464, 467, 476, 484, 487, 504, 508, 511, 514, 514, 520, 523, 529, 531, 536, 556, 574, 582, 587, 593, 595, 595, 620, 628, 639, 653, 659, 661, 673, 678, 683, 690, 692, 711, 715, 719, 723, 731, 738, 744, 1087, 1087, 1088, 1089, 1090, 1091, 1091, 1091, 1247, 1248, 1250, 1251, 1292, 1293, 1294, 1294, 1296, 1297, 1297, 1298, 1530, 1532, 1533, 1535, 1538, 1538, 1544, 1545, 1552, 1554, 1555, 1556, 2374, 2374, 2375, 2375, 2410, 2410, 2414, 2418, 2420, 2422, 2422, 2422, 2437, 2441, 2445, 2448, 3416, 3416, 3416, 3417, 3417, 3417, 3418, 3418, 3418, 3419, 3419, 3419, 3494, 3495, 3495, 3495, 3495, 3495, 3496, 3496, 3497, 3497, 3497, 3498], "H": [89, 89, 93, 96, 96, 96, 103, 103, 107, 107, 107, 129, 153, 153, 156, 156, 156, 167, 167, 167, 178, 178, 178, 184, 184, 184, 190, 190, 203, 203, 203, 216, 216, 216, 216, 233, 233, 235, 235, 235, 254, 263, 263, 263, 282, 287, 287, 287, 295, 295, 295, 304, 304, 304, 306, 311, 311, 320, 320, 320, 324, 332, 332, 332, 339, 339, 339, 340, 340, 350, 354, 354, 354, 364, 364, 364, 367, 367, 367, 374, 374, 375, 377, 377, 377, 385, 385, 385, 401, 401, 401, 412, 412, 418, 418, 418, 429, 429, 429, 436, 436, 449, 449, 449, 477, 477, 477, 481, 506, 506, 506, 515, 515, 515, 518, 518, 531, 537, 537, 537, 576, 576, 576, 593, 593, 618, 635, 635, 635, 658, 658, 658, 663, 663, 663, 707, 707, 717, 717, 717, 718, 740, 740, 740, 1086, 1086, 1089, 1089, 1089, 1091, 1091, 1091, 1248, 1248, 1248, 1250, 1294, 1294, 1294, 1294, 1294, 1298, 1298, 1298, 1530, 1530, 1536, 1536, 1536, 1536, 1546, 1546, 1546, 1557, 1557, 1557, 2374, 2374, 2374, 2375, 2410, 2410, 2418, 2418, 2418, 2421, 2421, 2421, 2442, 2442, 2442, 2445, 3416, 3417, 3417, 3417, 3417, 3417, 3418, 3418, 3418, 3419, 3419, 3419, 3494, 3494, 3495, 3495, 3495, 3495, 3496, 3496, 3496, 3497, 3497, 3497]}, "dispersion_cm-1": {"(ζ, 0, 0)": {"ζ = 0": [0, 0, 0, 100, 100, 100, 132, 132, 132, 133, 133, 134, 144, 144, 144, 155, 155, 159, 159, 159, 180, 180, 180, 180, 184, 184, 200, 200, "…", 3494, 3494, 3494, 3495, 3495, 3495, 3495, 3496, 3496, 3496, 3498, 3498], "ζ = 1/2*": [56, 59, 81, 93, 103, 105, 108, 115, 120, 123, 125, 130, 131, 139, 139, "…", 3496, 3496, 3497, 3497, 3498], "ζ = 1": [89, 89, 93, 97, 97, 97, 103, 103, 107, 107, 107, 129, 153, 153, 156, 156, 156, 167, 167, 167, 178, 178, 178, 184, 184, 184, 190, 190, 203, 203, 203, 216, 216, 216, 216, "…", 3494, 3494, 3495, 3495, 3495, 3495, 3496, 3496, 3496, 3497, 3497, 3497]}, "(ζ, ζ, 0)": {"ζ = 0": [0, 0, 0, 100, 100, 100, 132, 132, 132, 133, 133, 134, 144, 144, 144, 155, 155, 159, 159, 159, 180, 180, 180, 180, 184, 184, 200, 200, "…", 3494, 3494, 3494, 3495, 3495, 3495, 3495, 3496, 3496, 3496, 3498, 3498], "ζ = 1/4*": [34, 43, 66, 95, 99, 103, 114, 120, 122, 125, 131, 134, 136, 142, 143, "…", 3496, 3496, 3497, 3497, 3498], "ζ = 1/2": [57, 74, 81, 85, 90, 99, 113, 114, 118, 119, 130, 131, 137, 138, 145, "…", 3496, 3497, 3497, 3497, 3498]}, "(ζ, ζ, ζ)": {"ζ = 0": [0, 0, 0, 100, 100, 100, 132, 132, 132, 133, 133, 134, 144, 144, 144, 155, 155, 159, 159, 159, 180, 180, 180, 180, 184, 184, 200, 200, "…", 3494, 3494, 3494, 3495, 3495, 3495, 3495, 3496, 3496, 3496, 3498, 3498], "ζ = 1/2*": [69, 69, 73, 73, 83, 83, 100, 100, 133, 133, 137, 137, 148, 148, 160, 160, 160, 160, 163, 163, 170, 170, 186, 186, 193, 193, 201, 201, 202, 202, 208, 208, "…", 3495, 3495, 3495, 3495, 3496, 3496, 3497, 3497, 3497, 3497], "ζ = 1": [89, 89, 93, 97, 97, 97, 103, 103, 107, 107, 107, 129, 153, 153, 156, 156, 156, 167, 167, 167, 178, 178, 178, 184, 184, 184, 190, 190, 203, 203, 203, 216, 216, 216, 216, "…", 3494, 3494, 3495, 3495, 3495, 3495, 3496, 3496, 3496, 3497, 3497, 3497]}}, "density_of_states": {"bin_width_cm-1": 200, "percent_of_modes": [13, 28, 17, 9, 0, 4, 6, 6, 0, 0, 0, 2, 6, 0, 0, 0, 0, 11]}, "mean_frequency_cm-1": 1007, "mean_frequency_by_element_cm-1": {"Li": 370, "B": 571, "N": 447, "H": 1473}, "debye_temperature_of_the_mean_frequency_K": 1931, "widest_gap_cm-1": 968, "branch_groups": [{"branches": 44, "range_cm-1": [0, 268], "kinetic_energy_percent": {"N": 33, "Li": 27, "H": 23, "B": 16}}, {"branches": 76, "range_cm-1": [277, 556], "kinetic_energy_percent": {"Li": 43, "H": 31, "N": 24}}, {"branches": 24, "range_cm-1": [572, 751], "kinetic_energy_percent": {"H": 82, "Li": 15}}, {"branches": 8, "range_cm-1": [1086, 1091], "kinetic_energy_percent": {"H": 84, "B": 16}}, {"branches": 4, "range_cm-1": [1246, 1251], "kinetic_energy_percent": {"H": 86, "B": 14}}, {"branches": 8, "range_cm-1": [1292, 1298], "kinetic_energy_percent": {"H": 100}}, {"branches": 12, "range_cm-1": [1529, 1557], "kinetic_energy_percent": {"H": 92}}, {"branches": 4, "range_cm-1": [2374, 2375], "kinetic_energy_percent": {"H": 100}}, {"branches": 8, "range_cm-1": [2410, 2423], "kinetic_energy_percent": {"H": 91}}, {"branches": 4, "range_cm-1": [2435, 2448], "kinetic_energy_percent": {"H": 90}}, {"branches": 12, "range_cm-1": [3416, 3420], "kinetic_energy_percent": {"H": 96}}, {"branches": 12, "range_cm-1": [3494, 3498], "kinetic_energy_percent": {"H": 92}}], "zero_point_energy_meV_per_atom": 187.2, "vibrational_free_energy_meV_per_atom": {"50 K": 187, "100 K": 186, "200 K": 182, "298 K": 172, "600 K": 118, "1000 K": 5}, "vibrational_entropy_J_per_K_mol_atoms": {"50 K": 0.5, "100 K": 2.3, "200 K": 7.1, "298 K": 11.6, "600 K": 22.2, "1000 K": 31.8}, "isochoric_heat_capacity_J_per_K_mol_atoms": {"50 K": 1.2, "100 K": 4.3, "200 K": 9.8, "298 K": 12.9, "600 K": 17.3, "1000 K": 20.1}, "isochoric_specific_heat_at_298_K_J_per_g_K": 2.56, "mean_on_site_force_constant_N_per_m": {"Li": 66, "B": 510, "N": 533, "H": 208}, "rms_displacement_along_one_axis_at_298_K_Å": {"Li": 0.152, "B": 0.142, "N": 0.133, "H": 0.222}, "rms_displacement_along_one_axis_at_0_K_Å": {"Li": 0.093, "B": 0.081, "N": 0.073, "H": 0.162}}, "ground_state": {"method": "r²SCAN", "program": "dft", "energy_above_hull_meV_per_atom": 5, "magnetic_order": "none"}, "notes_on_the_results": {"notes": ["The optical frequencies at Γ are without the shift of the longitudinal modes, which takes none above the highest.", "The zone's boundary is listed only where a wave doubles the cell. The softest mode there has 50% of its kinetic energy on N, 31% on Li and 12% on H, and moves the atoms mostly across the wavevector.", "The remaining notes are on the crystal's structure and ground state.", "Its volume ends 6% smaller than in the measured structure from which it began, which is beyond the usual error."]}, "run_times": {"this_property": ["r²SCAN single point, 166 runs: from 10 s (72 atoms, 32 k-points) to 28 s (144 atoms, 16 k-points) on 16 vCPUs (AMD EPYC), summing to 53 min.", "r²SCAN DFPT permittivity and Born charges with their ground state (72 atoms, 3×3×3 k-mesh, further k-points of its own for the field's response): 27 s on 16 vCPUs (AMD EPYC).", "phonopy, phonon spectrum and thermal properties from given force constants (72 atoms): 13 s on 4 vCPUs (AMD EPYC).", "phonopy, phonon density of states from given force constants (72 atoms): 5 s on 4 vCPUs (AMD EPYC).", "phonopy, phonon dispersion from given force constants (72 atoms): 3 s on 4 vCPUs (AMD EPYC).", "Together these used 14 vCPU-hours."]}}